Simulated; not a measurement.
{"formula": "Ca5Cu2N4", "space_group": "P4/ncc", "property": "band gap", "method": {"name": "HSE06, without phonons or spin–orbit coupling, but for the values that name the coupling", "program": "dft", "known_error": "In our tests on 80 compounds of Cu or Ag, HSE06 missed the measured gap by 0.35 eV on average, and was usually too narrow."}, "values": {"band_gap_eV": 1.21, "gap_type": "direct", "valence_top_at": "Γ", "conduction_bottom_at": "Γ", "least_direct_gap_eV": 1.21, "band_gap_with_spin_orbit_eV": 1.19}, "structure": {"origin_choice": 2, "cell": {"a": 7.968, "c": 12.321}, "sites": [["Ca", "4c", 0.25, 0.25, 0.1386], ["Ca", "16g", 0.078, 0.6331, 0.0899], ["Cu", "8f", 0.0924, 0.9076, 0.25], ["N", "16g", 0.052, 0.6365, 0.895]], "relaxed_in": "r²SCAN", "starting_structure": "a calculated one from the Materials Project"}, "ground_state": {"method": "r²SCAN", "program": "dft", "energy_above_hull_meV_per_atom": 0, "band_gap_eV": 0.54, "magnetic_order": "none"}, "notes_on_the_results": {"notes": ["The gap with spin–orbit coupling is HSE06's, less the 0.02 eV that the coupling takes from the gap in r²SCAN on this structure."]}, "run_times": {"this_property": ["HSE06 single point with band energies (44 atoms, 18 k-points, bands at 5 k-points): 53 s on 32 vCPUs (AMD EPYC).", "r²SCAN+SOC single point with band energies (44 atoms, 36 k-points, with a search for the band edges over many further k-points): 69 s on 16 vCPUs (AMD EPYC).", "Together these used 47 vCPU-minutes.", "Of these, the runs added for a study of the band edges with spin–orbit coupling (methods run: r²SCAN+SOC) used 18 vCPU-minutes.", "A calculation may also rest on runs that weren't added for it."]}}